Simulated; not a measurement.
{"formula": "Pd4Cu3Ga", "space_group": "I4/mmm", "property": "Bader charges", "method": {"name": "r²SCAN, with Bader's analysis of the density", "program": "our DFT code", "known_error": "In our tests on over 100 crystals, our DFT code's and VASP's mean charges of an element differed by 0.01 e in the median, and by about 0.3 e at most, in perchlorates, where our DFT code's match a calculation with all the electrons."}, "notes": ["A Bader charge is not an oxidation state: in a salt it's usually smaller, and in an alloy it also counts how the atoms share the space.", "Our own script averages the atoms' charges, and gives any maximum of the density on a bond between two like atoms of a non-metal or metalloid to those atoms.", "Electrons between the atoms, as in an electride, count as an atom's unless the density has a maximum there."], "values": {"mean_charges_e": {"Pd": -0.34, "Cu": 0.23, "Ga": 0.68}, "mean_basin_volumes_Å3": {"Pd": 15.8, "Cu": 11.0, "Ga": 11.2}}, "structure": {"cell": {"a": 4.244, "c": 11.902}, "sites": [["Pd", "8g", 0, 0.5, 0.1242], ["Cu", "2a", 0, 0, 0], ["Cu", "4e", 0, 0, 0.2481], ["Ga", "2b", 0, 0, 0.5]], "relaxed_in": "r²SCAN", "starting_structure": "a calculated one from the Alexandria database"}, "ground_state": {"method": "r²SCAN", "program": "our DFT code", "energy_above_hull_meV_per_atom": 0, "magnetic_order": "none"}, "run_times": {"this_property": ["Our DFT code, r²SCAN single point with Bader charges (8 atoms, 864 k-points): 26 s on 4 vCPUs (AMD EPYC)."]}}